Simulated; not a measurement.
{"series": "recombinative desorption, as the cover of the other sites changes (reaction: Cl* + H* → HCl(g); crystal: Si₀.₂₅Ge₀.₇₅; face: (001)-2×1; strain: that of growth on Si; at the two atoms of one dimer (Si–Cl and Si–H))", "what_changes": "the cover of the other sites", "about": "These values are gathered from the members' own records, and the series may have further members that aren't given here. A pair of members is compared in the methods that have both. The methods disagree on it if two put it in opposite orders, each by more than any stated margin, and it's otherwise too close to tell if one is within that margin. Signs are counted likewise. A percentage is null where the mean size is within the margin. Agreement between methods doesn't show that they're right.", "quantities": [{"quantity": "the largest rise on the whole way from the reactants to the products, any desorption included, in eV", "methods_and_checks": [{"for": ["H"], "about": "Plane-wave PAW DFT on slabs in the DFT code, with no zero-point terms. A learned potential proposed the structures, r²SCAN+rVV10 converged them, and any other method is a single point on those. This sort of step missed our check against measurements. Against 6 measured barriers to the desorption of H₂ from Si, Ge and diamond, and of HCl and HBr from Ge, with zero-point terms added and the lowest of our mechanisms for each, r²SCAN+rVV10 was off by 0.33 eV on average (15% of their mean size), and too high in 4. On the same structures the error was 0.34 eV (15%) in HSE06-D3(BJ), 0.43 eV (19%) in rev-vdW-DF2, 0.49 eV (21%) in RPBE. Of 8 differences over 0.3 eV between those cases, r²SCAN+rVV10 had the right sign in 8, and was off by 0.63 eV (39%) on average. Most of the references rest on desorption peaks with an assumed prefactor, and are uncertain by about 15%. The largest misses, on diamond, are each for one mechanism. RPBE has no dispersion term, so can put a state that dispersion binds, as it does a large adsorbed molecule, far too high. The methods' agreement is therefore also counted without it. A value “on a cluster” is a hybrid's on the slab, corrected to the named method on a cluster that is cut from it, and so isn't independent of that hybrid's."}, {"for": ["none"], "about": "Plane-wave PAW DFT on slabs in the DFT code, with no zero-point terms. A learned potential proposed the structures, r²SCAN+rVV10 converged them, and any other method is a single point on those. This sort of step missed our check against measurements. Against 6 measured barriers to the desorption of H₂ from Si, Ge and diamond, and of HCl and HBr from Ge, with zero-point terms added and the lowest of our mechanisms for each, r²SCAN+rVV10 was off by 0.33 eV on average (15% of their mean size), and too high in 4. On the same structures the error was 0.34 eV (15%) in HSE06-D3(BJ), 0.43 eV (19%) in rev-vdW-DF2, 0.49 eV (21%) in RPBE. Of 8 differences over 0.3 eV between those cases, r²SCAN+rVV10 had the right sign in 8, and was off by 0.63 eV (39%) on average. Most of the references rest on desorption peaks with an assumed prefactor, and are uncertain by about 15%. The largest misses, on diamond, are each for one mechanism. RPBE has no dispersion term, so can put a state that dispersion binds, as it does a large adsorbed molecule, far too high. The methods' agreement is therefore also counted without it."}], "members": [{"member": "H", "note": "No saddle was found.", "r²SCAN+rVV10": 3.03, "HSE06-D3(BJ)": 2.98, "rev-vdW-DF2": 2.69, "RPBE": 2.38, "ωB97M-V on a cluster": 3.09}, {"member": "none", "note": "Its own record lists a doubt.", "r²SCAN+rVV10": 2.85, "HSE06-D3(BJ)": 2.78, "rev-vdW-DF2": 2.52, "RPBE": 2.23}], "agreement": {"margin": 0.03, "all methods but RPBE and ωB97M-V on a cluster": {"on_each_member's_sign": {"agree": 2, "disagree": 0}, "on_each_pair's_order": {"agree": 1, "disagree": 0}}, "all methods": {"on_each_member's_sign": {"agree": 2, "disagree": 0}, "on_each_pair's_order": {"agree": 1, "disagree": 0}}, "HSE06-D3(BJ) against r²SCAN+rVV10": {"on_each_member's_sign": {"agree": 2, "disagree": 0}, "on_each_pair's_order": {"agree": 1, "disagree": 0}, "mean_difference": -0.06, "mean_absolute_difference_as_percent_of_the_mean_size": 2.0, "mean_absolute_difference_in_changes_between_members_as_percent_of_their_mean_size": 11.1}, "rev-vdW-DF2 against r²SCAN+rVV10": {"on_each_member's_sign": {"agree": 2, "disagree": 0}, "on_each_pair's_order": {"agree": 1, "disagree": 0}, "mean_difference": -0.335, "mean_absolute_difference_as_percent_of_the_mean_size": 11.4, "mean_absolute_difference_in_changes_between_members_as_percent_of_their_mean_size": 5.6}, "RPBE against r²SCAN+rVV10": {"on_each_member's_sign": {"agree": 2, "disagree": 0}, "on_each_pair's_order": {"agree": 1, "disagree": 0}, "mean_difference": -0.635, "mean_absolute_difference_as_percent_of_the_mean_size": 21.6, "mean_absolute_difference_in_changes_between_members_as_percent_of_their_mean_size": 16.7}}}, {"quantity": "the reaction energy, in eV", "methods_and_checks": [{"for": ["H"], "about": "Plane-wave PAW DFT on slabs in the DFT code, with no zero-point terms. A learned potential proposed the structures, r²SCAN+rVV10 converged them, and any other method is a single point on those. This sort of step missed our check against measurements. Against 6 measured barriers to the desorption of H₂ from Si, Ge and diamond, and of HCl and HBr from Ge, with zero-point terms added and the lowest of our mechanisms for each, r²SCAN+rVV10 was off by 0.33 eV on average (15% of their mean size), and too high in 4. On the same structures the error was 0.34 eV (15%) in HSE06-D3(BJ), 0.43 eV (19%) in rev-vdW-DF2, 0.49 eV (21%) in RPBE. Of 8 differences over 0.3 eV between those cases, r²SCAN+rVV10 had the right sign in 8, and was off by 0.63 eV (39%) on average. Most of the references rest on desorption peaks with an assumed prefactor, and are uncertain by about 15%. The largest misses, on diamond, are each for one mechanism. RPBE has no dispersion term, so can put a state that dispersion binds, as it does a large adsorbed molecule, far too high. The methods' agreement is therefore also counted without it. A value “on a cluster” is a hybrid's on the slab, corrected to the named method on a cluster that is cut from it, and so isn't independent of that hybrid's."}, {"for": ["none"], "about": "Plane-wave PAW DFT on slabs in the DFT code, with no zero-point terms. A learned potential proposed the structures, r²SCAN+rVV10 converged them, and any other method is a single point on those. This sort of step missed our check against measurements. Against 6 measured barriers to the desorption of H₂ from Si, Ge and diamond, and of HCl and HBr from Ge, with zero-point terms added and the lowest of our mechanisms for each, r²SCAN+rVV10 was off by 0.33 eV on average (15% of their mean size), and too high in 4. On the same structures the error was 0.34 eV (15%) in HSE06-D3(BJ), 0.43 eV (19%) in rev-vdW-DF2, 0.49 eV (21%) in RPBE. Of 8 differences over 0.3 eV between those cases, r²SCAN+rVV10 had the right sign in 8, and was off by 0.63 eV (39%) on average. Most of the references rest on desorption peaks with an assumed prefactor, and are uncertain by about 15%. The largest misses, on diamond, are each for one mechanism. RPBE has no dispersion term, so can put a state that dispersion binds, as it does a large adsorbed molecule, far too high. The methods' agreement is therefore also counted without it."}], "members": [{"member": "H", "r²SCAN+rVV10": 3.03, "HSE06-D3(BJ)": 2.98, "rev-vdW-DF2": 2.69, "RPBE": 2.38, "ωB97M-V on a cluster": 3.09}, {"member": "none", "note": "Its own record lists a doubt.", "r²SCAN+rVV10": 2.85, "HSE06-D3(BJ)": 2.78, "rev-vdW-DF2": 2.52, "RPBE": 2.18}], "agreement": {"margin": 0.03, "all methods but RPBE and ωB97M-V on a cluster": {"on_each_member's_sign": {"agree": 2, "disagree": 0}, "on_each_pair's_order": {"agree": 1, "disagree": 0}}, "all methods": {"on_each_member's_sign": {"agree": 2, "disagree": 0}, "on_each_pair's_order": {"agree": 1, "disagree": 0}}, "HSE06-D3(BJ) against r²SCAN+rVV10": {"on_each_member's_sign": {"agree": 2, "disagree": 0}, "on_each_pair's_order": {"agree": 1, "disagree": 0}, "mean_difference": -0.06, "mean_absolute_difference_as_percent_of_the_mean_size": 2.0, "mean_absolute_difference_in_changes_between_members_as_percent_of_their_mean_size": 11.1}, "rev-vdW-DF2 against r²SCAN+rVV10": {"on_each_member's_sign": {"agree": 2, "disagree": 0}, "on_each_pair's_order": {"agree": 1, "disagree": 0}, "mean_difference": -0.335, "mean_absolute_difference_as_percent_of_the_mean_size": 11.4, "mean_absolute_difference_in_changes_between_members_as_percent_of_their_mean_size": 5.6}, "RPBE against r²SCAN+rVV10": {"on_each_member's_sign": {"agree": 2, "disagree": 0}, "on_each_pair's_order": {"agree": 1, "disagree": 0}, "mean_difference": -0.66, "mean_absolute_difference_as_percent_of_the_mean_size": 22.4, "mean_absolute_difference_in_changes_between_members_as_percent_of_their_mean_size": 11.1}}}]}